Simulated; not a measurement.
{"material": "amorphous SiO₂/largely crystalline HfO₂ with an oxide layer of 75% Tb and 25% Y", "family": "dipole layers between amorphous silica and largely crystalline hafnia", "design": {"dopant": "Tb", "codopant": "Y", "share": 25}, "added_cations_1e14_per_cm2": {"Tb": 5.44, "Y": 1.81}, "method": "Learned potentials made this structure. NEP89 quenched the two films, and PET-MAD relaxed them, and then, with every mass set to 25 u, melted the middle of the stack at 5000 K, held it at 3200 K for 4.5 ps, cooled it to 1400 K in 9 ps and then to 100 K, and relaxed it. r²SCAN in our DFT code at 500 eV (PAW, Γ point, dipole correction) then relaxed it for up to 12 steps, towards 0.12 eV/Å. Atoms tagged 0 stayed where the potentials put them, and those tagged 2 moved as one body. The undoped stacks' and crystalline oxides' values were calculated beforehand in our DFT code, with the same PAW files. A threshold shift is the vacuum step of a blank, which is the same stack with a layer of HfO₂, less this stack's. The learned potential is poor for open 4f shells, so it melted Y in place of Tb, and only the DFT relaxation tells the two apart. There Tb is trivalent, with its 4f electrons held in the core, so their levels are left out of the gap.", "check_against_measurements": "This method missed its check: for six elements, differences between mean shifts were 0.32 V off, where 0.25 was allowed and predicting no change gives 0.44. That supports a large change's direction, and not its size. The other quantities are unchecked. No measured shift was compared for Tb. Measured with Y alone, in other stacks: −0.14 V for 0.1 nm of its oxide, and −0.22 V for 0.7 nm (Zheng et al., IEEE Transactions on Electron Devices, 2022).", "limits": "There is no silicon channel, gate metal or fixed charge, and the layer was put at the interface by hand. The potentials have no explicit long-range electrostatics. PET-MAD's energies favour large dipoles more than r²SCAN's do, so it probably exaggerates differences between layers. The slab's free faces can set its gap. The melt's height is fixed by an assumed volume for each oxide, which the added thickness mostly repeats.", "note": "This is one small glass. Its step scatters from glass to glass by 0.6 to 1.2 V, depending on the layer, so only the mean of many is a prediction. A state's shares are as our DFT code divides it among the atoms, and another division would give other shares.", "caution": "Some of these results are doubtful; see the notes after them.", "zero_of_the_shifts": "The blank only adds HfO₂ to HfO₂, which should shift nothing, yet its vacuum step lies 0.26 ± 0.05 V from that of the stack with no layer, for an unknown cause. So the zero of these shifts is unsure by about that much, and those from the blank were mostly more negative than the measured ones.", "threshold_shift_of_all_cells_V": {"mean": -0.45, "standard_error": 0.07, "cells": 126, "mean_from_the_stack_with_no_layer": -0.193}, "left_out_of_the_mean_because": "the gap was under 0.2 eV", "r2SCAN": {"vacuum_step_hafnia_less_silica_eV": 1.284, "slab_gap_eV": 0.084, "highest_filled_state_shares": {"O": 0.95, "Si": 0.0, "Hf": 0.05, "Tb": 0.0, "Y": 0.0}, "lowest_empty_state_shares": {"O": 0.41, "Si": 0.59, "Hf": 0.0, "Tb": 0.0, "Y": 0.0}, "threshold_shift_V": -2.679, "largest_force_left_eV_per_angstrom": 0.076, "dopants": {"Tb": {"effective_coordination_number": 5.65, "oxygen_bond_angstrom": 2.314, "share_of_its_oxygens_on_Si": 0.41, "share_of_its_oxygens_on_Hf": 0.74}, "Y": {"effective_coordination_number": 4.97, "oxygen_bond_angstrom": 2.229, "share_of_its_oxygens_on_Si": 0.44, "share_of_its_oxygens_on_Hf": 0.44}}, "Si_O_Si_bridges": 39, "oxygens_on_one_Si": 17, "O_O_bonds": 0}, "structure_from_the_learned_potentials": {"cell_angstrom": [10.5, 10.5, 29.0], "elements": "O O Si O Si O O O O O Si Si O O O O O O O Si O O Si O O O O O Si O O O O Si O Si O Si O O Si O O O Si O O O Si O Si Si Si Si Si O O O O O O O O O Si Si Si Si O Si O Si O O O Hf O O O O O O O Hf Hf O O O O O Hf Hf O O O O O O Hf Hf O O Hf O Hf O O Hf Hf O Hf Hf O O Hf O Hf O O Hf O O O O O O Hf O Hf O O Hf O O O Hf O Hf Hf O O Hf Hf O O O O Tb Y O Tb O O O O Tb Tb Y Tb O O O Tb O", "tags": "11101100100001111100010011001010101110101001101101000000001100000111111121221212111222211121221111211111122112211222122221212222112211121122211211111111111111111111", "positions_angstrom": [[8.514, 5.285, 13.771], [0.299, 4.13, 9.753], [2.228, 0.557, 9.418], [2.556, 7.418, 8.64], [0.2, 2.721, 10.741], [7.179, 9.065, 12.778], [2.048, 0.667, 7.813], [3.734, 3.728, 5.879], [1.631, 9.595, 9.718], [0.396, 8.59, 7.595], [4.088, 7.032, 8.29], [5.14, 9.681, 6.761], [4.251, 5.845, 7.202], [5.5, 0.913, 14.825], [3.323, 9.311, 14.864], [3.332, 4.04, 13.022], [0.39, 7.38, 10.057], [2.296, 7.469, 11.962], [7.866, 5.01, 7.49], [4.957, 4.532, 6.564], [5.914, 10.472, 7.962], [8.288, 10.458, 9.199], [1.022, 4.642, 8.453], [4.654, 8.32, 7.5], [6.494, 1.411, 10.332], [6.266, 9.026, 10.149], [7.579, 8.41, 7.791], [7.849, 2.363, 8.23], [6.575, 1.974, 14.294], [9.134, 9.117, 5.719], [7.78, 1.37, 13.37], [1.551, 3.405, 7.541], [6.93, 4.512, 9.804], [1.189, 8.236, 8.943], [4.876, 0.218, 12.169], [0.725, 7.674, 11.696], [6.989, 6.825, 11.218], [7.139, 3.821, 8.31], [5.172, 5.113, 11.736], [9.204, 5.132, 5.347], [9.727, 6.365, 13.871], [6.347, 9.361, 5.685], [3.873, 10.435, 6.088], [0.02, 6.193, 15.265], [6.355, 8.308, 11.62], [7.524, 7.031, 5.604], [5.052, 5.931, 14.809], [1.343, 1.713, 10.169], [2.306, 0.413, 6.229], [3.807, 0.644, 9.78], [7.704, 5.474, 5.942], [7.001, 9.549, 8.785], [0.225, 5.644, 5.735], [2.143, 3.384, 5.999], [7.676, 8.526, 6.166], [5.615, 3.677, 7.781], [6.231, 4.824, 5.535], [2.024, 1.841, 5.496], [4.985, 6.499, 9.538], [9.189, 2.111, 10.489], [0.423, 7.21, 5.279], [0.58, 5.734, 7.329], [1.295, 9.807, 5.564], [1.266, 4.502, 5.17], [0.193, 8.676, 6.004], [6.054, 5.704, 10.493], [4.734, 3.651, 12.361], [7.958, 1.479, 9.633], [5.865, 3.15, 13.381], [4.944, 1.131, 10.861], [4.448, 2.647, 11.155], [2.77, 8.85, 16.341], [9.223, 7.005, 21.995], [5.065, 7.905, 12.605], [7.474, 9.758, 23.768], [5.726, 8.469, 23.389], [2.778, 10.095, 17.454], [2.228, 4.485, 21.805], [0.027, 1.323, 14.22], [3.977, 2.075, 23.827], [9.911, 6.189, 17.77], [5.44, 0.578, 17.879], [3.958, 0.315, 20.202], [9.23, 3.226, 23.393], [0.475, 0.641, 22.294], [5.731, 4.477, 21.808], [0.479, 2.075, 23.822], [10.074, 9.003, 18.201], [0.38, 0.417, 20.146], [7.535, 5.893, 20.165], [9.224, 8.47, 23.387], [9.09, 10.233, 19.323], [3.971, 9.759, 23.763], [7.475, 7.317, 23.815], [2.101, 8.265, 19.4], [4.997, 8.233, 19.154], [3.984, 5.574, 20.17], [2.322, 1.85, 18.773], [7.475, 5.886, 22.289], [3.428, 7.008, 18.866], [7.381, 0.622, 20.172], [2.559, 5.275, 17.872], [5.763, 10.044, 19.63], [0.078, 3.461, 15.568], [4.153, 5.06, 16.351], [3.972, 7.319, 23.815], [3.975, 4.514, 23.761], [2.155, 10.22, 19.559], [5.026, 9.694, 13.951], [0.471, 9.76, 23.759], [3.974, 5.888, 22.289], [9.314, 5.085, 19.346], [4.956, 3.097, 18.862], [7.479, 2.073, 23.83], [3.976, 0.641, 22.301], [0.477, 4.516, 23.756], [5.907, 4.684, 19.574], [5.729, 9.728, 21.81], [2.226, 7.008, 21.991], [5.73, 3.223, 23.395], [2.228, 1.755, 22.007], [4.609, 3.195, 16.324], [5.725, 7.001, 21.998], [7.662, 3.835, 18.786], [2.223, 9.731, 21.805], [9.228, 4.48, 21.805], [2.228, 3.227, 23.391], [5.728, 1.752, 22.013], [9.78, 7.99, 16.487], [1.314, 8.224, 16.212], [9.226, 1.756, 22.009], [7.477, 0.638, 22.302], [0.542, 5.534, 20.241], [7.307, 9.102, 18.506], [7.762, 7.113, 16.463], [2.224, 8.471, 23.384], [5.424, 5.904, 17.883], [3.753, 1.679, 17.42], [0.474, 5.89, 22.283], [7.48, 4.514, 23.763], [9.219, 9.731, 21.808], [6.183, 7.896, 17.328], [0.738, 4.968, 16.742], [0.476, 7.32, 23.811], [7.438, 2.685, 15.489], [9.046, 7.804, 14.206], [2.33, 1.736, 15.943], [9.235, 10.015, 13.552], [9.151, 3.079, 13.897], [8.995, 1.15, 17.947], [0.174, 1.067, 16.424], [0.191, 3.79, 18.348], [3.804, 7.658, 16.879], [9.507, 9.843, 15.716], [0.05, 9.04, 12.16], [6.952, 6.966, 14.326], [3.425, 6.298, 13.277], [7.052, 2.163, 17.636], [2.05, 3.912, 19.66], [0.083, 6.369, 12.512], [0.334, 3.172, 12.256], [2.409, 4.966, 15.286], [1.842, 2.884, 14.241], [5.969, 8.665, 15.426]]}, "structure_after_r2SCAN": {"cell_angstrom": [10.5, 10.5, 29.0], "elements": "O O Si O Si O O O O O Si Si O O O O O O O Si O O Si O O O O O Si O O O O Si O Si O Si O O Si O O O Si O O O Si O Si Si Si Si Si O O O O O O O O O Si Si Si Si O Si O Si O O O Hf O O O O O O O Hf Hf O O O O O Hf Hf O O O O O O Hf Hf O O Hf O Hf O O Hf Hf O Hf Hf O O Hf O Hf O O Hf O O O O O O Hf O Hf O O Hf O O O Hf O Hf Hf O O Hf Hf O O O O Tb Y O Tb O O O O Tb Tb Y Tb O O O Tb O", "tags": "11101100100001111100010011001010101110101001101101000000001100000111111121221212111222211121221111211111122112211222122221212222112211121122211211111111111111111111", "positions_angstrom": [[8.362, 5.081, 13.352], [0.412, 4.172, 9.799], [2.23, 0.548, 9.415], [2.556, 7.418, 8.64], [0.214, 2.713, 10.738], [7.029, 9.108, 12.7], [2.048, 0.667, 7.813], [3.734, 3.728, 5.879], [1.622, 9.59, 9.712], [0.396, 8.59, 7.595], [4.088, 7.032, 8.29], [5.14, 9.681, 6.761], [4.251, 5.845, 7.202], [5.533, 0.72, 14.725], [3.165, 8.839, 14.524], [3.238, 4.185, 12.79], [0.344, 7.286, 9.927], [2.258, 7.442, 11.754], [7.866, 5.01, 7.49], [4.957, 4.532, 6.564], [5.914, 10.472, 7.962], [8.278, 10.464, 9.211], [1.022, 4.642, 8.453], [4.654, 8.32, 7.5], [6.478, 1.43, 10.314], [6.194, 9.031, 10.081], [7.579, 8.41, 7.791], [7.849, 2.363, 8.23], [6.497, 1.877, 14.166], [9.134, 9.117, 5.719], [7.712, 1.348, 13.204], [1.551, 3.405, 7.541], [6.987, 4.523, 9.778], [1.189, 8.236, 8.943], [4.767, 0.264, 12.097], [0.677, 7.572, 11.571], [7.032, 6.881, 11.129], [7.139, 3.821, 8.31], [5.379, 5.083, 11.757], [9.204, 5.132, 5.347], [9.559, 6.147, 13.596], [6.347, 9.361, 5.685], [3.873, 10.435, 6.088], [-0.276, 5.79, 15.012], [6.281, 8.304, 11.537], [7.524, 7.031, 5.604], [4.87, 5.802, 14.654], [1.347, 1.71, 10.151], [2.306, 0.413, 6.229], [3.808, 0.667, 9.711], [7.704, 5.474, 5.942], [7.001, 9.549, 8.785], [0.225, 5.644, 5.735], [2.143, 3.384, 5.999], [7.676, 8.526, 6.166], [5.615, 3.677, 7.781], [6.231, 4.824, 5.535], [2.024, 1.841, 5.496], [4.995, 6.456, 9.514], [9.207, 2.146, 10.432], [0.423, 7.21, 5.279], [0.58, 5.734, 7.329], [1.295, 9.807, 5.564], [1.266, 4.502, 5.17], [0.193, 8.676, 6.004], [6.111, 5.707, 10.477], [4.674, 3.715, 12.284], [7.947, 1.489, 9.639], [5.662, 3.012, 13.329], [4.908, 1.197, 10.818], [4.417, 2.728, 11.03], [2.585, 8.51, 16.037], [9.145, 6.915, 21.646], [4.979, 7.849, 12.438], [7.396, 9.668, 23.42], [5.648, 8.379, 23.04], [2.487, 9.811, 17.039], [2.15, 4.395, 21.456], [-0.025, 1.151, 14.004], [3.899, 1.985, 23.478], [9.705, 5.921, 17.517], [5.391, 0.54, 17.631], [3.871, 0.265, 19.838], [9.152, 3.137, 23.044], [0.397, 0.551, 21.945], [5.653, 4.387, 21.459], [0.401, 1.985, 23.473], [9.886, 8.591, 18.008], [0.314, 0.242, 19.827], [7.397, 5.733, 19.803], [9.146, 8.38, 23.038], [9.054, 9.929, 19.108], [3.893, 9.67, 23.414], [7.397, 7.228, 23.466], [1.917, 8.151, 19.117], [4.806, 8.145, 18.821], [3.919, 5.509, 19.881], [2.086, 1.575, 18.214], [7.397, 5.796, 21.94], [3.225, 6.888, 18.632], [7.335, 0.477, 19.786], [2.408, 5.155, 17.654], [5.659, 9.895, 19.328], [0.16, 3.142, 15.504], [4.047, 4.898, 16.22], [3.894, 7.23, 23.466], [3.897, 4.425, 23.412], [2.077, 10.096, 19.216], [4.917, 9.574, 13.798], [0.393, 9.671, 23.41], [3.896, 5.798, 21.94], [9.239, 4.845, 19.16], [4.346, 3.176, 18.515], [7.401, 1.983, 23.481], [3.898, 0.551, 21.952], [0.399, 4.426, 23.407], [5.778, 4.513, 19.281], [5.651, 9.638, 21.461], [2.148, 6.918, 21.642], [5.652, 3.134, 23.046], [2.15, 1.666, 21.658], [4.473, 3.07, 15.911], [5.647, 6.912, 21.65], [7.434, 3.499, 18.641], [2.145, 9.641, 21.456], [9.15, 4.39, 21.456], [2.15, 3.137, 23.042], [5.65, 1.662, 21.664], [9.614, 7.706, 16.246], [1.195, 7.715, 15.891], [9.148, 1.666, 21.66], [7.399, 0.549, 21.953], [0.466, 5.456, 19.907], [7.162, 8.938, 18.192], [7.611, 6.902, 16.153], [2.146, 8.382, 23.035], [5.378, 5.731, 17.622], [3.742, 1.588, 17.07], [0.396, 5.8, 21.934], [7.402, 4.424, 23.414], [9.141, 9.641, 21.459], [6.051, 7.694, 17.07], [0.614, 4.794, 16.574], [0.398, 7.23, 23.462], [7.381, 2.572, 15.364], [8.905, 7.591, 13.923], [2.498, 1.386, 15.454], [9.155, 9.896, 13.416], [9.134, 2.93, 13.877], [9.139, 0.818, 17.686], [0.395, 0.809, 16.21], [0.088, 3.59, 18.175], [3.666, 7.405, 16.635], [9.586, 9.589, 15.515], [-0.053, 8.917, 11.982], [6.769, 6.729, 14.044], [3.038, 6.395, 13.451], [7.265, 1.774, 17.453], [2.074, 3.656, 19.352], [0.124, 6.238, 12.385], [0.342, 3.161, 12.236], [2.273, 4.862, 15.121], [1.881, 2.828, 14.04], [5.819, 8.496, 15.216]]}, "notes_on_the_results": {"known_limit": "Where our DFT code holds a lanthanide's 4f shell in the core, it uses pslibrary's PAW files with an added f projector. That projector was set by agreement with VASP, so a repeat in VASP isn't wholly independent. "}, "run_times": ["melt and quench of 2 cells with the learned potential PET-MAD, 64 runs (164 atoms): 2,499 to 4,549 s each on 4 vCPUs (AMD EPYC, Intel Xeon).", "r²SCAN relaxation in our DFT code, 127 runs (164 atoms): 147 to 1,082 s each on 16 vCPUs (AMD EPYC, Intel Xeon).", "HSE06 single point in our DFT code, 4 runs (164 atoms): 562 to 1,181 s each on 16 vCPUs (AMD EPYC, Intel Xeon)."]}